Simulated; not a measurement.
{"formula": "BaSb2F12", "space_group": "P-1", "property": "Bader charges", "method": {"name": "r²SCAN+rVV10, with Bader's analysis of the density", "program": "our DFT code", "known_error": "In our tests on over 100 crystals, our DFT code's and VASP's mean charges of an element differed by 0.01 e in the median, and by about 0.3 e at most, in perchlorates, where our DFT code's match a calculation with all the electrons."}, "notes": ["Sites are numbered by element in the order of the structure's list, and are given only where an element's atoms differ by 0.05 e or more.", "A Bader charge is not an oxidation state: in a salt it's usually smaller, and in an alloy it also counts how the atoms share the space.", "Our own script averages the atoms' charges, and gives any maximum of the density on a bond between two like atoms of a non-metal or metalloid to those atoms.", "The values leave out spin–orbit coupling.", "The remaining notes are on the crystal's structure and ground state.", "The gap of a halide in r²SCAN+rVV10 is typically 25 to 35% too narrow, by our tests."], "values": {"mean_charges_e": {"Ba": 1.79, "Sb": 3.39, "F": -0.72}, "charges_of_unlike_sites_e": {"F1": -0.75, "F2": -0.71, "F3": -0.67, "F4": -0.69, "F5": -0.72, "F6": -0.75}, "mean_basin_volumes_Å3": {"Ba": 22.9, "Sb": 8.2, "F": 14.0}}, "structure": {"cell": {"a": 4.916, "b": 4.924, "c": 8.863, "alpha": 101.95, "beta": 91.98, "gamma": 96.94}, "sites": [["Ba", "1a", 0, 0, 0], ["Sb", "2i", 0.4023, 0.3105, 0.7181], ["F", "2i", 0.1254, 0.4638, 0.8501], ["F", "2i", 0.1724, 0.9657, 0.7027], ["F", "2i", 0.2405, 0.4017, 0.547], ["F", "2i", 0.3116, 0.8524, 0.3812], ["F", "2i", 0.3781, 0.336, 0.2176], ["F", "2i", 0.4593, 0.7797, 0.092]], "relaxed_in": "r²SCAN+rVV10", "starting_structure": "a calculated one from the Materials Project"}, "ground_state": {"method": "r²SCAN+rVV10", "program": "our DFT code", "energy_above_hull_meV_per_atom": 0, "magnetic_order": "none"}, "notes_on_the_results": {"notes": ["The remaining notes are on the crystal's structure and ground state.", "The crystal's relaxation began in space group P1 with 15 atoms in the primitive cell, and ended within 0.03 Å of the higher symmetry of space group P-1."]}, "run_times": {"this_property": ["Our DFT code, r²SCAN+rVV10 single point with Bader charges (15 atoms, 192 k-points): 18 s on 16 vCPUs (Intel Xeon)."]}}